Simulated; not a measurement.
{"formula": "Y4SiTe2Se", "space_group": "P2/m", "property": "optical response and colour of a metal", "method": {"name": "r²SCAN+rVV10", "program": "dft", "known_error": "In our tests on 21 metals, its reflectance near 633 nm missed the measured one by 4 percentage points in the median, but by 19 to 28 in copper, TiN and AuAl₂, and in an earlier test by 38 in VN."}, "notes": ["The spectrum is that of independent particles, without local fields or spin–orbit coupling. The free electrons' damping isn't calculated, but taken as 0.1 eV. The transitions between bands are smeared by 0.1 eV, and their lifetimes, which would smooth peaks and dips, are left out.", "A reflectance is a flat surface's at normal incidence, and the colour is that of its mirror reflection in daylight. They and ε are means over polarisations. The film is free-standing and has that mean ε, and the sunlight is AM1.5G. The sphere is far smaller than the wavelength, and a value for a range is a mean over photon energy.", "The lowest plasmon is taken as the first energy at which ε₁ rises through zero with an ε₂ under 2, or under 5 if that zero is sharp. The strongest peak of energy loss can lie far higher. Over 8 eV ε₁ often grazes zero, so the plasmon can be many eV wide, and another zero could have counted. Its energy hasn't been tested against measurement."], "structure": {"cell": {"a": 7.254, "b": 4.186, "c": 7.441, "beta": 108.98}, "sites": [["Y", "2m", 0.2493, 0, 0.7802], ["Y", "2n", 0.2308, 0.5, 0.2183], ["Si", "1a", 0, 0, 0], ["Te", "1f", 0, 0.5, 0.5], ["Te", "1g", 0.5, 0, 0.5], ["Se", "1e", 0.5, 0.5, 0]], "relaxed_in": "r²SCAN+rVV10", "starting_structure": "a calculated one from the Alexandria database"}, "values": {"unscreened_plasma_energy_of_free_electrons_eV": 3.59, "least_unscreened_plasma_energy_over_polarisations_eV": 2.88, "polarisation_of_plasmon_and_onset": "in the direction in which the crystal conducts best", "lowest_plasmon_eV": 16.12, "interband_onset_eV": null, "reflectance_percent": {"450 nm": 28, "550 nm": 31, "633 nm": 32, "650 nm": 31}, "permittivity_at_633_nm": {"ε1": 4.9, "ε2": 7.9}, "interband_ε2": {"0.5 eV": 16, "0.75 eV": 6.2, "1 eV": 4.2, "1.25 eV": 7.1, "1.5 eV": 6.8, "2 eV": 7.9, "3 eV": 6.3, "5 eV": 9.4}, "colour_CIELAB": {"L*": 62, "a*": 0, "b*": 3, "C*": 3}, "sunlight_absorbed_by_an_opaque_piece_percent": 61, "daylight_through_a_10_nm_film_percent": 49, "width_of_hyperbolic_range_eV": 0.22, "absorption_of_a_small_sphere_in_water_um2_per_um3": {"400 to 700 nm": 16, "700 to 1350 nm": 13}, "mean_interband_ε2_from_800_to_2500_nm": 6.9}, "ground_state": {"method": "r²SCAN+rVV10", "program": "dft", "energy_above_hull_meV_per_atom": 0, "magnetic_order": "none"}, "notes_on_the_results": {"notes": ["The free electrons' plasma energy is 3.59 eV (3.9 along a, 3.9 along b and 2.9 perpendicular to the ab plane). The plasmon is given for light polarised in the direction in which the crystal conducts best. That polarisation's ε₁ first rises through zero at 1.42 eV, but with an ε₂ of 4.1 that is too damped to count as a plasmon. With such a loss a zero counts only if its width is under a fifth of its energy, and this one's width is 0.38 eV. The lowest zero that is sharp, or has little loss, is the plasmon at 16.12 eV.", "Up to 8 eV, the mean ε₂ of the transitions between bands has local peaks of 7.9 at 2.0 eV and 9.4 at 5.1 eV. For light polarised in the direction in which the crystal conducts best, the ε₂ of the transitions between bands is already over 1 at 0.3 eV, the lowest energy that is looked at, so no onset is given. A clear window, in which it stays under 1 just above the plasmon, is looked for only where the plasmon lies under 5 eV.", "At 633 nm, depending on the polarisation, the reflectance runs from 29 to 37%, a contrast of 9 points by the unrounded values.", "Between 0.5 and 5 eV, a small sphere of it in water absorbs with its most prominent peak at 1.35 eV, where its cross-section for each volume is 18 μm² per μm³ and ε is −1.7 + 4.3i for the polarisation that absorbs most. By 5 eV that cross-section has risen further, to 39. The sphere's plasmon needs ε₁ near −3.5 and a small ε₂.", "From 0.92 eV to 1.14 eV the crystal is hyperbolic: ε₁ is negative for one polarisation and positive for another, and in both larger in size than ε₂. The loss matters least at 1.03 eV, where ε is −8.7 + 4.5i along b and 8.2 + 4.1i nearly perpendicular to the ab plane. Its lower end is set by the positive ε₁, and just beyond it ε is 4.2 + 4.4i perpendicular to the ab plane. Its upper end is set by the negative ε₁, and just beyond it ε is −5.6 + 5.7i at 4° from a."]}, "run_times": {"this_property": ["r²SCAN+rVV10 single point with independent-particle optics (8 atoms, 294 k-points, 147-point k-mesh for the optics, 128 bands, k·p interpolation between the k-points): 28 s on 16 vCPUs (AMD EPYC)."]}}